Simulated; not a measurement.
{"step": "CoCp(CO)2* → Co(cyclo[CCHCHCHCH])(CO)2* + H*", "abbreviations": {"Cp": "cyclopentadienyl, C5H5"}, "face": "CoAl(110)", "about": "Part of a network of reactions for the thermal atomic layer deposition of CoAl on itself. The slab was cut from the crystal at rev-vdW-DF2's lattice (a = 2.839 Å), and is 6.2 Å thick, with its lowest 50% of atoms held and Al and Co outermost. It's the face that NiAl and RhAl have lowest in rev-vdW-DF2, and its surface energy is 5% above that of CoAl's own lowest, (210), at the middle of the film's range of chemical potentials. In rev-vdW-DF2's tests of this slab with Cl, CO and an adatom, a finer k-mesh than the energies' moved an energy of adsorption by up to 0.02 eV (0.8%), a wider cell (where the site was the same) by 0.006 eV (0.3%), and more held layers by 0.04 eV (1.9%), where the percentages are of those energies' mean size. The clean slab has no moment in rev-vdW-DF2, but r²SCAN+rVV10 has a magnetic state that is 41 meV an atom lower, which isn't used.", "method": "Plane-wave PAW DFT in our DFT code. rev-vdW-DF2 made the structures and vibrations, from starts that learned potentials proposed, and r²SCAN+rVV10, optB88-vdW and RPBE are single points on those structures. optB88-vdW is close kin to rev-vdW-DF2, so their agreement shows little, and RPBE has no dispersion, so it binds large fragments too weakly. A star marks what is adsorbed. Each fragment is alone in its cell on a clean face, where a film that grows is crowded and rough. Energies are electronic, with no zero-point energy unless they say so. The slab is Al56Co56, with its lowest 56 atoms held, in a cell of 1.60 nm² by 25 Å, with a dipole correction. Its k-mesh is 2×2 shifted for structures and 2×2 shifted for energies, which are extrapolated from a Gaussian smearing of 0.2 eV. Each energy had a search for lower electronic states. rev-vdW-DF2's also tested for a magnet, and the other methods have spin only where it found one. Wavenumbers are with the slab held still, so by the reduced mass the stretch of a bond to one of its atoms is too low, by up to about half where that atom is much the lighter. Reactants and products are each at their lowest found, and apart, from runs that aren't among those timed here. For a metal complex that any cycle doses, a whole silane, H2, O2, O3 and N2O, that is only among the forms in which it lands from the gas. Free molecules and solids were relaxed in rev-vdW-DF2 too, in cells and meshes of their own, and each method has one cutoff for them and the slab. Atoms count as bonded within 1.22 times the sum of their covalent radii plus 0.1 Å, and hollows of different stacking aren't told apart.", "search": "The learned potential PET-MAD began 18 scans and 40 guesses with the bonds half made, and refined the lowest, which it also tried at 24 other places. Another learned potential climbed from 32 copies of the lowest tops. DFT tried 2 of the lowest paths, and a lower one may exist. Moves between sites and conformers are taken to be faster than the step. One calculator jumped between all these structures, which is the likely cause of any warning on its trajectory's energy.", "known_errors": ["Against 15 barriers of small molecules on Ru, Rh, Ir and NiAl, derived from measurements (three are those of functionals that match molecular beams, one of them RPBE), the mean absolute error was 0.41 eV (46% of the mean size) in rev-vdW-DF2, 0.50 (55%) in r²SCAN+rVV10, 0.35 (39%) in optB88-vdW and 0.16 (18%) in RPBE. On average rev-vdW-DF2 put the 7 from the gas 0.56 eV (77%) too low, the 5 splittings on the surface 0.29 eV (31%) too low and the 3 recombinations 0.28 eV (22%) too high. In rev-vdW-DF2, 29 differences between them of over 0.2 eV (0.87 on average) were 58% off, and 86% had the right sign. So rev-vdW-DF2 missed our pass mark (0.2 eV and 25%, with differences under 50% off and 85% right in sign). RPBE met it. Trends between faces are barely tested. No measured case had a halogen, a precursor or a large ligand, or was on Mo or a silicide.", "In all 26 whole reactions that were checked against tabulated enthalpies (of metal halides, carbonyls and RuO₄), all four methods put the way from the gaseous precursor to the film too far uphill, by a mean 1.6 to 1.9 eV a molecule (47% to 57% of the mean size). Their spread doesn't show this error, and how it's shared among the steps is unknown.", "A random 162 steps were searched again on PET-MAD alone, about three times as hard and from another seed. In rev-vdW-DF2 its top was over 0.1 eV lower (about 14% of a typical barrier) in 24, and that much higher in 11. Only 10 of the lower ones were converged saddles that lead to the products, and those were at most 0.5 eV lower.", "As a test of the program alone, VASP made r²SCAN+rVV10 single points on the same structures for 1099 steps of smaller fragments without spin. Its barriers differed from our DFT code's by a mean 0.004 eV (0.6% of their mean size), and by at most 0.03."], "outcome": "The top is a saddle that was converged on DFT's forces, with a negative curvature along its mode. DFT relaxations from its two sides gave the structures before and after it. Those could stop at 0.05 eV/Å, so either may be a shelf and no true minimum.", "top_above_the_reactants_eV": {"rev-vdW-DF2": 0.25, "r²SCAN+rVV10": 0.08, "optB88-vdW": 0.45, "RPBE": 0.6, "range": "0.52 eV, 151% of their mean size (0.37 eV without RPBE)"}, "top_above_the_free_molecule_eV": {"rev-vdW-DF2": -2.65, "r²SCAN+rVV10": -3.14, "optB88-vdW": -2.38, "RPBE": -0.66, "range": "2.48 eV, 112% of their mean size (0.76 eV without RPBE)", "signs": "agree"}, "reaction_energy_eV": {"rev-vdW-DF2": -0.42, "r²SCAN+rVV10": -0.61, "optB88-vdW": -0.24, "RPBE": -0.07, "range": "0.54 eV, 161% of their mean size (0.37 eV without RPBE)", "signs": "agree"}, "rates": {"about": "By transition-state theory, at kT/h over the highest in free energy of the top and the two sides, with no tunnelling, diffusion or count of equivalent paths. Where two fragments meet, a constant is per site, and is to be multiplied by both coverages. The adsorbate's atoms vibrate harmonically on a rigid slab, with imaginary modes and those under 50 cm⁻¹ raised to that, which understates the entropy of what is loosely bound.", "°C": [200, 300, 400], "forward": {"rev-vdW-DF2_zero_point_change_to_the_top_eV": -0.24, "rev-vdW-DF2_prefactor_over_the_top_at_300_°C_per_s": "1.6e+12", "log10_rate_constant_per_s": {"rev-vdW-DF2": [12.1, 12.2, 12.3], "r²SCAN+rVV10": [13.0, 13.1, 13.1], "optB88-vdW": [10.0, 10.4, 10.8], "RPBE": [8.3, 9.1, 9.6], "range": [4.7, 4.0, 3.5], "range_without_RPBE": [3.0, 2.7, 2.3]}}, "backward": {"rev-vdW-DF2_zero_point_change_to_the_top_eV": -0.01, "rev-vdW-DF2_prefactor_over_the_top_at_300_°C_per_s": "6.1e+12", "log10_rate_constant_per_s": {"rev-vdW-DF2": [5.7, 7.0, 7.9], "r²SCAN+rVV10": [4.6, 6.2, 7.3], "optB88-vdW": [5.5, 6.8, 7.7], "RPBE": [5.6, 6.9, 7.8], "range": [1.1, 0.8, 0.6], "range_without_RPBE": [1.1, 0.8, 0.6]}}, "from_the_gas": {"about": "Of an ideal gas that is trapped at every collision, and then either leaves or takes this step, on 15 sites a nm².", "collisions_per_site_and_s_at_10_Pa": [6000.0, 5500.0, 5000.0], "log10_chance_per_collision": {"rev-vdW-DF2": [0.0, 0.0, 0.0], "r²SCAN+rVV10": [0.0, 0.0, 0.0], "optB88-vdW": [0.0, 0.0, 0.0], "RPBE": [0.0, 0.0, -0.2], "range": [0.0, 0.0, 0.2], "range_without_RPBE": [0.0, 0.0, 0.0]}}}, "in_rev-vdW-DF2": {"apart": {"CoCp(CO)2*": "Co to 1 Al and 2 Co; C to 1 Co (×2)", "Co(cyclo[CCHCHCHCH])(CO)2*": "Co to 1 Al and 2 Co; C to 1 Al and 1 Co (×2); H to 1 Co; C to 1 Co (×2)", "H*": "H to 2 Co"}, "along_the_path": {"before": {"eV_against_the_top_on_the_structures_mesh": -0.12, "parting_C10–H11_Å": 1.17, "bonded": "Co to 1 Al and 2 Co; C to 1 Al and 1 Co (×2); H to 1 Co (×2); C to 1 Co (×2)"}, "top": {"eV_against_the_top_on_the_structures_mesh": 0.0, "parting_C10–H11_Å": 1.53, "bonded": "Co to 1 Al and 2 Co; C to 1 Al and 1 Co (×2); H to 1 Co (×2); C to 1 Co (×2)"}, "after": {"eV_against_the_top_on_the_structures_mesh": -0.53, "parting_C10–H11_Å": 2.56, "bonded": "Co to 1 Al and 2 Co; C to 1 Al and 1 Co (×2); H to 1 Co; H to 1 Al and 2 Co; C to 1 Co (×2)"}}, "at_the_top": {"bonds_to_the_slab_Å": {"Co1–Al(s)": [2.29], "Co1–Co(s)": [2.5, 2.52], "C8–Co(s)": [2.13], "C8–Al(s)": [2.45], "H9–Co(s)": [1.66], "C10–Co(s)": [1.97], "C10–Al(s)": [2.35], "H11–Co(s)": [1.52], "C12–Co(s)": [1.85], "C14–Co(s)": [1.85]}, "own_bonds_Å": {"Co1–C2": 2.08, "Co1–C4": 2.06, "C2–C4": 1.43, "Co1–C6": 2.09, "C4–C6": 1.42, "Co1–C8": 2.31, "C6–C8": 1.46, "C8–H9": 1.2, "Co1–C10": 2.3, "C2–C10": 1.46, "C8–C10": 1.45, "Co1–C12": 1.94, "C12–O13": 1.19, "Co1–C14": 1.92, "C14–O15": 1.19}, "bader_charge_e": -1.45, "bader_charges_e": {"Co1": 0.2, "C2": -0.11, "C4": -0.08, "C6": -0.11, "C8": -0.3, "C10": -0.34, "C12": 0.67, "O13": -1.11, "C14": 0.67, "O15": -1.11}, "work_function_eV": {"clean": 5.01, "with_it": 4.8}, "d_band_centre_of_the_bonded_atoms_when_clean_eV": -0.72, "largest_move_of_a_slab_atom_Å": 0.28, "wavenumbers_cm-1": "734i 63 82 96 116 132 192 219 232 250 257 283 334 347 391 409 416 447 457 476 484 568 579 735 776 788 816 861 883 980 1026 1068 1084 1186 1259 1328 1345 1404 1754 1776 1832 1967 3103 3117 3149", "structure_Å": "Co1 0.00 0.00 1.78; C2 1.80 -0.42 2.73; H3 2.54 0.35 2.94; C4 0.69 -0.74 3.57; H5 0.43 -0.27 4.52; C6 -0.06 -1.76 2.91; H7 -0.97 -2.22 3.28; C8 0.70 -2.21 1.74; H9 0.75 -3.39 1.55; C10 1.86 -1.35 1.61; H11 3.20 -2.05 1.37; C12 -1.93 0.21 1.84; O13 -2.65 0.34 2.78; C14 0.35 1.89 1.82; O15 0.43 2.63 2.75; Al(s) 0.56 -0.83 -0.28; Co(s) 0.50 1.67 -0.01; Co(s) -1.78 0.05 0.00; Co(s) 0.55 -3.28 -0.09; Co(s) 2.87 -1.63 -0.05"}}, "notes": ["Whatever has over nine atoms other than H is in a wider cell than the rest. Each energy is taken against its own cell's clean slab."], "doubts": ["Some of these results are doubtful; see the notes after them."], "notes_on_the_results": {"doubts": ["CoCp(CO)2* had the program's warning on its electronic state: unconfirmed nonmagnetic state.", "On PET-MAD the molecule broke as it landed in 22 of 112 tries, so it probably also has a faster way to split than this one."]}, "run_times": ["a search for a fragment's poses with the learned potential PET-MAD (127 atoms): 2,824 s on 16 vCPUs (AMD EPYC).", "a search for a step's saddles with the learned potential PET-MAD (127 atoms): 1,664 s on 16 vCPUs (AMD EPYC).", "rev-vdW-DF2 search for a saddle and its ends in our DFT code, with the learned potential PET-MAD choosing the steps, 2 runs (127 atoms): 1,222 to 1,224 s each on 16 vCPUs (AMD EPYC).", "rev-vdW-DF2 relaxation of a slab in our DFT code (112 atoms): 90 s on 16 vCPUs (AMD EPYC).", "rev-vdW-DF2 single point on a slab in our DFT code, with a search for lower electronic states, 3 runs (112 to 127 atoms): 39 to 1,144 s each on 16 vCPUs (AMD EPYC).", "r²SCAN+rVV10 single point on a slab in our DFT code, with a search for lower electronic states, 2 runs (112 to 127 atoms): 229 to 282 s each on 16 vCPUs (AMD EPYC).", "optB88-vdW single point on a slab in our DFT code, with a search for lower electronic states, 2 runs (112 to 127 atoms): 59 to 62 s each on 16 vCPUs (AMD EPYC).", "RPBE single point on a slab in our DFT code, with a search for lower electronic states, 2 runs (112 to 127 atoms): 37 to 56 s each on 16 vCPUs (AMD EPYC).", "searches for saddles and their ends with a learned potential, and not DFT (127 atoms): 29 s on one shared H100.", "rev-vdW-DF2 force constants of an adsorbate by finite differences in our DFT code, 3 runs (127 atoms): 1,085 to 1,310 s each on 16 vCPUs (AMD EPYC)."]}